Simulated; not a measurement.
{"formula": "LaPtSbO6", "space_group": "P312", "property": "Pockels effect", "method": {"name": "r²SCAN perturbation theory for χ⁽²⁾, the Raman tensors, the Born charges and the vibrations at Γ, in a clamped cell at 0 K and at low optical frequency", "program": "The DFT code, with our own scripts for combining those by Veithen, Gonze and Ghosez's formula", "known_error": "In our tests on ten bulk crystals with gaps over 1.5 eV in r²SCAN, a main entry was typically 16% from the measured one and 0.6 to 1.3 times it, but three or four times off against films of AlN and GaN, and other entries were rougher."}, "notes": ["r is in Voigt's notation, with x along a and z along c. Symmetry gives the entries that aren't listed, and all change sign in the inverted crystal.", "Each largest value is over all polarisations of the light and directions of the field. The field's sense, which isn't given, is the one that makes r positive, and its parts' signs follow that.", "A field E changes the refractive index n by −n³rE/2.", "A direction in square brackets is a lattice vector's.", "The values leave out spin–orbit coupling.", "The remaining notes are on the crystal's structure and ground state.", "In our tests on compounds of Rh, Ir, Pd, Pt or Au with oxygen or a halogen, the gap in r²SCAN was typically 30 to 50% narrower than HSE06's, which may itself be too wide."], "structure": {"cell": {"a": 5.274, "c": 5.214}, "sites": [["La", "1a", 0, 0, 0], ["Pt", "1d", "1/3", "2/3", 0.5], ["Sb", "1f", "2/3", "1/3", 0.5], ["O", "6l", 0.3657, 0.0026, 0.2899]], "relaxed_in": "r²SCAN", "starting_structure": "a calculated one, made by putting other elements into a structure from the Materials Project or the Crystallography Open Database and relaxing it with the learned potential PET-OMat"}, "values": {"largest_r_pm_per_V": 1.03, "largest_n3r_pm_per_V": 10.6, "largest_n3r_over_the_permittivity_along_the_field_pm_per_V": 0.77, "of_the_largest_r": {"light_polarised": "at θ = 70° from z and φ = 60° from x", "field": "along [1 −1 0]", "electrons_part_pm_per_V": 0.62, "ions_part_pm_per_V": 0.41, "clamped_permittivity_along_the_field": 13.7, "vibrations_that_give_most": [{"frequency_cm-1": 282, "part_pm_per_V": 0.32, "kinetic_energy": "53% on Sb, 25% on O and 22% on Pt"}, {"frequency_cm-1": 305, "part_pm_per_V": -0.19, "kinetic_energy": "89% on O and 11% on Pt"}, {"frequency_cm-1": 522, "part_pm_per_V": 0.17, "kinetic_energy": "94% on O"}]}, "r_pm_per_V": {"r22": -0.89, "r41": 0.37}, "electrons_parts_pm_per_V": {"r22": -0.7, "r41": 0.0}, "ions_parts_pm_per_V": {"r22": -0.2, "r41": 0.37}, "refractive_indices_for_light_polarised": {"across c": 2.196, "along c": 1.984}}, "ground_state": {"method": "r²SCAN", "program": "dft", "energy_above_hull_meV_per_atom": 0, "magnetic_order": "none"}, "notes_on_the_results": {"notes": ["The electrons' response keeps r²SCAN's own gap, which is about 2.9 eV on its k-mesh, though a mesh can miss the band edges. The cell is clamped, as above its acoustic resonances, so the part that a piezoelectric strain adds is left out.", "The product n³r is largest for about the same light and field as r.", "The ratio of n³r to the clamped permittivity along the field is largest for about the same light and field as r."]}, "run_times": {"this_property": ["r²SCAN DFPT Raman tensors and χ⁽²⁾ with their ground state (9 atoms, 5×5×5 k-mesh, further k-points of its own for the field's response): 34 s on 16 vCPUs (AMD EPYC).", "r²SCAN DFPT Γ-point phonons, permittivity and Born charges with their ground state (9 atoms, 5×5×5 k-mesh, further k-points of its own for the field's response): 17 s on 16 vCPUs (AMD EPYC).", "Together these used 14 vCPU-minutes."]}}